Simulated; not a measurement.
{"step": "Mo(N(CH3)2)* → Mo(CH3NCH2)* + H*", "face": "hexagonal MoSi₂(10-11)", "about": "Part of a network of reactions for the thermal atomic layer deposition of MoSi2 on itself. The slab was cut from the crystal at rev-vdW-DF2's lattice (a = 4.612, c = 6.600 Å), and is 6.8 Å thick, with its lowest 45% of atoms held and Si outermost. In rev-vdW-DF2 it had the lowest surface energy, by only 0.7%, of 24 endings of 6 low-index faces that aren't polar, each in its smallest cell, at chemical potentials midway between those of the film's equilibria with its two neighbouring solids. In rev-vdW-DF2's tests of this slab with Cl, CO and an adatom, a finer k-mesh than the energies' moved an energy of adsorption by up to 0.02 eV (1.5%), a wider cell (where the site was the same) by 0.02 eV (1.3%), and more held layers by 0.03 eV (2.0%), where the percentages are of those energies' mean size. The solid MoSi2 of a cycle's reactions is the usual form, against which this one's static energy is +0.028 eV an atom in rev-vdW-DF2. The film is taken to be this form of the crystal, though it may grow in another, or be amorphous.", "method": "Plane-wave PAW DFT in our DFT code. rev-vdW-DF2 made the structures and vibrations, from starts that learned potentials proposed, and r²SCAN+rVV10, optB88-vdW and RPBE are single points on those structures. optB88-vdW is close kin to rev-vdW-DF2, so their agreement shows little, and RPBE has no dispersion, so it binds large fragments too weakly. A star marks what is adsorbed. Each fragment is alone in its cell on a clean face, where a film that grows is crowded and rough. Energies are electronic, with no zero-point energy unless they say so. The slab is Mo18Si42, with its lowest 27 atoms held, in a cell of 1.07 nm² by 25 Å, with a dipole correction. Its k-mesh is 2×2 shifted for structures and 3×3 for energies, which are extrapolated from a Gaussian smearing of 0.2 eV. Each energy had a search for lower electronic states. rev-vdW-DF2's also tested for a magnet, and the other methods have spin only where it found one. Wavenumbers are with the slab held still, so by the reduced mass the stretch of a bond to one of its atoms is too low, by up to about half where that atom is much the lighter. Reactants and products are each at their lowest found, and apart, from runs that aren't among those timed here. Atoms count as bonded within 1.22 times the sum of their covalent radii plus 0.1 Å, and hollows of different stacking aren't told apart.", "search": "The learned potential PET-MAD began 18 scans and 40 guesses with the bonds half made, and refined the lowest, which it also tried at 24 other places. Another learned potential climbed from 32 copies of the lowest tops. DFT tried 4 of the lowest paths, and a lower one may exist. Moves between sites and conformers are taken to be faster than the step. One calculator jumped between all these structures, which is the likely cause of any warning on its trajectory's energy.", "known_errors": ["Against 15 barriers of small molecules on Ru, Rh, Ir and NiAl, derived from measurements (three are those of functionals that match molecular beams, one of them RPBE), the mean absolute error was 0.41 eV (46% of the mean size) in rev-vdW-DF2, 0.50 (55%) in r²SCAN+rVV10, 0.35 (39%) in optB88-vdW and 0.16 (18%) in RPBE. On average rev-vdW-DF2 put the 7 from the gas 0.56 eV (77%) too low, the 5 splittings on the surface 0.29 eV (31%) too low and the 3 recombinations 0.28 eV (22%) too high. In rev-vdW-DF2, 29 differences between them of over 0.2 eV (0.87 on average) were 58% off, and 86% had the right sign. So rev-vdW-DF2 missed our pass mark (0.2 eV and 25%, with differences under 50% off and 85% right in sign). RPBE met it. Trends between faces are barely tested. No measured case had a halogen, a precursor or a large ligand, or was on Mo or a silicide.", "In all 26 whole reactions that were checked against tabulated enthalpies (of metal halides, carbonyls and RuO₄), all four methods put the way from the gaseous precursor to the film too far uphill, by a mean 1.6 to 1.9 eV a molecule (47% to 57% of the mean size). Their spread doesn't show this error, and how it's shared among the steps is unknown.", "A random 162 steps were searched again on PET-MAD alone, about three times as hard and from another seed. In rev-vdW-DF2 its top was over 0.1 eV lower (about 14% of a typical barrier) in 24, and that much higher in 11. Only 10 of the lower ones were converged saddles that lead to the products, and those were at most 0.5 eV lower.", "As a test of the program alone, VASP made r²SCAN+rVV10 single points on the same structures for 1099 steps of smaller fragments without spin. Its barriers differed from our DFT code's by a mean 0.004 eV (0.6% of their mean size), and by at most 0.03."], "outcome": "The top is a saddle that was converged on DFT's forces, with a negative curvature along its mode. DFT relaxations from its two sides gave the structures before and after it. Those could stop at 0.05 eV/Å, so either may be a shelf and no true minimum.", "top_above_the_reactants_eV": {"rev-vdW-DF2": 0.72, "r²SCAN+rVV10": 0.79, "optB88-vdW": 0.81, "RPBE": 0.99, "range": "0.27 eV, 33% of their mean size (0.09 eV without RPBE)"}, "reaction_energy_eV": {"rev-vdW-DF2": 0.17, "r²SCAN+rVV10": 0.03, "optB88-vdW": 0.22, "RPBE": 0.41, "range": "0.38 eV, 183% of their mean size (0.19 eV without RPBE)", "signs": "too near zero to tell"}, "rates": {"about": "By transition-state theory, at kT/h over the highest in free energy of the top and the two sides, with no tunnelling, diffusion or count of equivalent paths. Where two fragments meet, a constant is per site, and is to be multiplied by both coverages. The adsorbate's atoms vibrate harmonically on a rigid slab, with imaginary modes and those under 50 cm⁻¹ raised to that, which understates the entropy of what is loosely bound.", "°C": [200, 300, 400], "forward": {"rev-vdW-DF2_zero_point_change_to_the_top_eV": -0.16, "rev-vdW-DF2_prefactor_over_the_top_at_300_°C_per_s": "1.8e+12", "log10_rate_constant_per_s": {"rev-vdW-DF2": [6.3, 7.4, 8.1], "r²SCAN+rVV10": [5.5, 6.7, 7.6], "optB88-vdW": [5.3, 6.6, 7.5], "RPBE": [3.4, 4.9, 6.1], "range": [2.9, 2.5, 2.0], "range_without_RPBE": [1.0, 0.8, 0.6]}}, "backward": {"rev-vdW-DF2_zero_point_change_to_the_top_eV": -0.04, "rev-vdW-DF2_prefactor_over_the_top_at_300_°C_per_s": "2.3e+13", "log10_rate_constant_per_s": {"rev-vdW-DF2": [7.8, 8.9, 9.6], "r²SCAN+rVV10": [5.6, 7.0, 8.0], "optB88-vdW": [7.5, 8.6, 9.3], "RPBE": [7.5, 8.6, 9.3], "range": [2.2, 1.9, 1.6], "range_without_RPBE": [2.2, 1.9, 1.6]}}}, "in_rev-vdW-DF2": {"apart": {"Mo(N(CH3)2)*": "Mo to 1 Mo and 3 Si", "Mo(CH3NCH2)*": "Mo to 2 Mo and 3 Si; C to 1 Si", "H*": "H to 1 Mo and 1 Si"}, "along_the_path": {"before": {"eV_against_the_top_on_the_structures_mesh": -0.52, "parting_C7–H8_Å": 1.12, "bonded": "Mo to 3 Mo and 3 Si"}, "top": {"eV_against_the_top_on_the_structures_mesh": 0.0, "parting_C7–H8_Å": 1.63, "bonded": "Mo to 3 Mo and 3 Si; H to 1 Mo"}, "after": {"eV_against_the_top_on_the_structures_mesh": -0.24, "parting_C7–H8_Å": 2.46, "bonded": "Mo to 3 Mo and 3 Si; H to 1 Mo"}}, "at_the_top": {"bonds_to_the_slab_Å": {"Mo1–Si(s)": [2.41, 2.44, 2.64], "Mo1–Mo(s)": [2.74, 3.08, 3.22], "H8–Mo(s)": [2.03]}, "own_bonds_Å": {"Mo1–N6": 1.92, "C2–N6": 1.44, "Mo1–C7": 2.26, "N6–C7": 1.41, "Mo1–H8": 1.85}, "bader_charge_e": 0.25, "bader_charges_e": {"Mo1": 0.77, "C2": 0.37, "N6": -1.09, "C7": 0.24}, "work_function_eV": {"clean": 5.07, "with_it": 4.32}, "d_band_centre_of_the_bonded_atoms_when_clean_eV": -0.16, "largest_move_of_a_slab_atom_Å": 1.34, "wavenumbers_cm-1": "730i 53 82 131 144 167 194 216 241 293 491 555 577 844 952 1044 1052 1105 1156 1260 1388 1419 1428 1448 1463 2893 2916 2944 2986 3008", "structure_Å": "Mo1 0.00 0.00 0.35; C2 1.56 -1.10 2.96; H3 1.06 -1.20 3.94; H4 2.56 -0.67 3.12; H5 1.67 -2.10 2.51; N6 0.79 -0.26 2.08; C7 0.56 1.12 2.23; H8 0.45 1.76 0.73; H9 1.45 1.76 2.34; H10 -0.29 1.44 2.86; Si(s) -0.11 -0.24 -2.27; Mo(s) 2.34 -0.80 -1.71; Mo(s) 0.96 2.03 -1.21; Mo(s) -2.21 -1.46 -1.22; Si(s) 0.20 -2.27 -0.52; Si(s) -2.37 0.43 0.49"}}, "notes_on_the_results": {"doubts": ["The top moves an atom of the slab by 1.34 Å, so it doesn't simply lie on the face as that was cut."]}, "run_times": ["a search for a fragment's poses with the learned potential PET-MAD (70 atoms): 577 s on 16 vCPUs (Intel Xeon).", "a search for a step's saddles with the learned potential PET-MAD (70 atoms): 865 s on 16 vCPUs (AMD EPYC).", "rev-vdW-DF2 search for a saddle and its ends in our DFT code, with the learned potential PET-MAD choosing the steps, 2 runs (70 atoms): 219 to 643 s each on 16 vCPUs (AMD EPYC).", "rev-vdW-DF2 relaxation of a slab in our DFT code (60 atoms): 35 s on 16 vCPUs (Intel Xeon).", "rev-vdW-DF2 single point on a slab in our DFT code, with a search for lower electronic states, 3 runs (60 to 70 atoms): 21 to 555 s each on 16 vCPUs (AMD EPYC, Intel Xeon).", "r²SCAN+rVV10 single point on a slab in our DFT code, with a search for lower electronic states, 2 runs (60 to 70 atoms): 83 to 94 s each on 16 vCPUs (AMD EPYC, Intel Xeon).", "optB88-vdW single point on a slab in our DFT code, with a search for lower electronic states, 2 runs (60 to 70 atoms): 38 to 41 s each on 16 vCPUs (AMD EPYC, Intel Xeon).", "RPBE single point on a slab in our DFT code, with a search for lower electronic states, 2 runs (60 to 70 atoms): 25 to 33 s each on 16 vCPUs (AMD EPYC, Intel Xeon).", "searches for saddles and their ends with a learned potential, and not DFT (70 atoms): 25 s on one shared H100.", "rev-vdW-DF2 force constants of an adsorbate by finite differences in our DFT code, 2 runs (70 atoms): 795 to 1,344 s each on 16 vCPUs (Intel Xeon)."]}